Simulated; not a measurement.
{"formula": "CoRh2Ga4", "space_group": "R-3m", "property": "Bader charges", "method": {"name": "r²SCAN, with Bader's analysis of the density", "program": "our DFT code", "known_error": "In our tests on over 100 crystals, our DFT code's and VASP's mean charges of an element differed by 0.01 e in the median, and by about 0.3 e at most, in perchlorates, where our DFT code's match a calculation with all the electrons."}, "notes": ["A Bader charge is not an oxidation state: in a salt it's usually smaller, and in an alloy it also counts how the atoms share the space.", "Our own script averages the atoms' charges, and gives any maximum of the density on a bond between two like atoms of a non-metal or metalloid to those atoms.", "Electrons between the atoms, as in an electride, count as an atom's unless the density has a maximum there.", "The remaining notes are on the crystal's structure and ground state.", "r²SCAN puts the magnetic metals Cr, Fe and Co too low in energy beside many of their compounds, so one that has been made can seem unstable, most of all where that element is among its competing phases.", "r²SCAN can give a metal moments that are too large, or that the real one lacks, and can choose the wrong order."], "caution": "The crystal's structure or ground state is in some doubt; see the notes after the results.", "structure": {"cell": {"a": 4.169, "c": 20.073}, "sites": [["Co", "3a", 0, 0, 0], ["Rh", "6c", 0, 0, 0.254], ["Ga", "6c", 0, 0, 0.1283], ["Ga", "6c", 0, 0, 0.3807]], "relaxed_in": "r²SCAN", "starting_structure": "a calculated one from the Alexandria database"}, "values": {"mean_charges_e": {"Co": 0.03, "Rh": -1.01, "Ga": 0.5}, "mean_basin_volumes_Å3": {"Co": 11.6, "Rh": 18.3, "Ga": 13.1}}, "ground_state": {"method": "r²SCAN", "program": "our DFT code", "energy_above_hull_meV_per_atom": 53, "magnetic_order": "antiferromagnetic"}, "notes_on_the_results": {"notes": ["The remaining notes are on the crystal's structure and ground state.", "A non-collinear magnetic order, of which none was calculated, is likely to be lower.", "In its magnetic order, a distortion strains the crystal by up to 0.3% and shifts atoms by up to 0.01 Å, which is averaged out in the structure that is given."]}, "run_times": {"this_property": ["Our DFT code, r²SCAN single point with Bader charges (28 atoms, 216 k-points, spin-polarised): 2.9 min on 16 vCPUs (AMD EPYC)."]}}